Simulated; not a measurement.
{"formula": "Co21Al2B6", "space_group": "Fm-3m", "property": "magnetocrystalline anisotropy and orbital moments", "method": {"name": "r²SCAN with spin–orbit coupling, by second variation with a local stand-in for r²SCAN's exchange–correlation kernel in the spins' response", "program": "dft", "known_error": "We haven't tested its orbital moments against measurements."}, "notes": ["Orbital moments are means over a site's atoms, within atomic spheres, in second variation, and positive where parallel to the atom's spin.", "The finest k-mesh has 125 points, with 156 empty bands and a smearing of 0.1 eV.", "An element's sites are numbered as they come in the structure.", "The remaining notes are on the crystal's structure and ground state.", "r²SCAN puts the magnetic metals Cr, Fe and Co too low in energy beside many of their compounds, so one that has been made can seem unstable, most of all where that element is among its competing phases.", "r²SCAN can give a metal moments that are too large, or that the real one lacks, and can choose the wrong order."], "structure": {"cell": {"a": 10.385}, "sites": [["Co", "4a", 0, 0, 0], ["Co", "32f", 0.3824, 0.3824, 0.3824], ["Co", "48h", 0, 0.1711, 0.1711], ["Al", "8c", 0.25, 0.25, 0.25], ["B", "24e", 0.276, 0, 0]], "relaxed_in": "r²SCAN", "starting_structure": "a calculated one from the Open Quantum Materials Database"}, "values": {"anisotropy_constant_MJ_per_m3": null, "spin_magnetisation_T": 1.09, "orbital_moments_μB": {"spins along a": {"Co1": 0.089, "Co2": 0.044, "Co3": 0.067}}}, "ground_state": {"method": "r²SCAN", "program": "dft", "energy_above_hull_meV_per_atom": 32, "magnetic_order": "ferromagnetic"}, "notes_on_the_results": {"notes": ["Spin–orbit coupling is added to the collinear state by second variation. In r²SCAN the spin moments within atomic spheres are Co1 2.12, Co2 0.92, Co3 1.60, Al −0.06, B −0.10 μB.", "The crystal and its order are cubic, so to second order in the coupling no direction is favoured. The fourth-order constant that is left isn't calculated. In a metal it is usually some hundredths of a MJ/m³, but can be much more where an atom has a large orbital moment."]}, "run_times": {"this_property": ["r²SCAN single point with force-theorem magnetic anisotropy (29 atoms, 5×5×5 k-mesh, spin-polarised): 56 s on 16 vCPUs (AMD EPYC)."]}}